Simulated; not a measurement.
{"formula": "Nb3Se4", "space_group": "C2/m", "property": "electric field gradients and quadrupole couplings", "method": {"name": "r²SCAN", "program": "dft", "known_error": "In our tests on 74 crystals, none a known magnet or with a U, 83 quadrupole couplings lay typically 10% from the measured ones, but small ones can be far off, and in four salts with nearly degenerate d orbitals Fe's Mössbauer splittings were mostly 1.6 to 3 times too large."}, "notes": ["The gradients are for atoms at rest. Vzz is the tensor's principal value of largest size. A coupling is the size of eQVzz/h, for the isotope's tabulated quadrupole moment Q (Stone, IAEA, INDC(NDS)-0833, 2021). A site's number counts its element's sites in the structure's order.", "The gradients are those of the magnetic state, whose order, uneven filling of the orbitals or slight distortion can give a site a gradient or an asymmetry that the structure's symmetry forbids. Where it makes a site's atoms differ, the largest is given. An NQR line leaves out the hyperfine field of that order, which would split it.", "The remaining notes are on the crystal's structure and ground state.", "r²SCAN can give a metal moments that are too large, or that the real one lacks, and can choose the wrong order."], "caution": "Some of these results are doubtful; see the notes after them.", "structure": {"cell": {"a": 14.166, "b": 3.495, "c": 6.372, "beta": 114.68}, "sites": [["Nb", "2a", 0, 0, 0], ["Nb", "4i", 0.2562, 0, 0.3245], ["Se", "4i", 0.105, 0, 0.4509], ["Se", "4i", 0.36, 0, 0.0213]], "relaxed_in": "r²SCAN", "starting_structure": "a guess, made by putting other elements into another crystal's structure, and relaxing or resizing it with learned potentials"}, "values": {"sites": {"Nb1": {"Vzz_1e21_V_per_m2": 1.6, "asymmetry": 0.94, "Vzz_axis": "at 88° to its shortest bond (to Se)", "isotope": "93Nb", "quadrupole_coupling_size_MHz": 12.4, "highest_NQR_line_MHz": 1.91}, "Nb2": {"Vzz_1e21_V_per_m2": -1.76, "asymmetry": 0.36, "Vzz_axis": "along a", "isotope": "93Nb", "quadrupole_coupling_size_MHz": 13.6, "highest_NQR_line_MHz": 2.25}, "Se1": {"Vzz_1e21_V_per_m2": -3.72, "asymmetry": 0.74}, "Se2": {"Vzz_1e21_V_per_m2": 2.87, "asymmetry": 0.68}}}, "ground_state": {"method": "r²SCAN", "program": "dft", "energy_above_hull_meV_per_atom": 56, "magnetic_order": "antiferromagnetic"}, "notes_on_the_results": {"notes": ["By Löwdin's projections, Nb1's d orbitals hold 4.14 electrons, and dxy + dx²−y² − (dxz + dyz)/2 − dz² is +0.10, with z along the axis of Vzz; Nb2's d orbitals hold 4.23 electrons, and dxy + dx²−y² − (dxz + dyz)/2 − dz² is −0.11, with z along the axis of Vzz. These counts move charge from anions to cations, so they compare only between sites with like neighbours, and to about 0.03 electron. A positive imbalance makes Vzz more positive, but uneven p orbitals, which aren't counted, often outweigh it.", "At Se1 and Se2, a coarser mesh of k-points may change the gradient by up to a quarter, or by 0.04 × 10²¹ V/m² where it is small.", "Where the asymmetry is near 1, Vzz's sign and axis say little.", "The remaining notes are on the crystal's structure and ground state.", "The crystal lies 56 meV per atom above another structure of this formula, a measured one (COD 1528080) in space group P6_3/m."]}, "run_times": {"this_property": ["r²SCAN single point with electric field gradients, 2 runs (14 atoms, spin-polarised): 69 s (7×7×7 k-mesh) and 2.4 min (9×9×9 k-mesh) on 16 vCPUs (AMD EPYC).", "r²SCAN single point (14 atoms, 7×7×7 k-mesh, spin-polarised): 1.7 min on 16 vCPUs (AMD EPYC).", "Together these used 83 vCPU-minutes."]}}